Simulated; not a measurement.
{"formula": "La2PtS", "space_group": "R-3m", "property": "Bader charges", "method": {"name": "r²SCAN+rVV10, with Bader's analysis of the density", "program": "our DFT code", "known_error": "In our tests on over 100 crystals, our DFT code's and VASP's mean charges of an element differed by 0.01 e in the median, and by about 0.3 e at most, in perchlorates, where our DFT code's match a calculation with all the electrons."}, "notes": ["A Bader charge is not an oxidation state: in a salt it's usually smaller, and in an alloy it also counts how the atoms share the space.", "Our own script averages the atoms' charges, and gives any maximum of the density on a bond between two like atoms of a non-metal or metalloid to those atoms.", "Electrons between the atoms, as in an electride, count as an atom's unless the density has a maximum there.", "The values leave out spin–orbit coupling."], "caution": "The crystal's structure or ground state is in some doubt; see the notes after the results.", "values": {"mean_charges_e": {"La": 1.62, "Pt": -1.79, "S": -1.44}, "mean_basin_volumes_Å3": {"La": 22.2, "Pt": 33.0, "S": 29.7}}, "structure": {"cell": {"a": 4.128, "c": 21.772}, "sites": [["La", "6c", 0, 0, 0.2531], ["Pt", "3a", 0, 0, 0], ["S", "3b", 0, 0, 0.5]], "relaxed_in": "r²SCAN+rVV10", "starting_structure": "a calculated one from the Alexandria database"}, "ground_state": {"method": "r²SCAN+rVV10", "program": "our DFT code", "energy_above_hull_meV_per_atom": 98, "magnetic_order": "none"}, "notes_on_the_results": {"notes": ["The remaining notes are on the crystal's structure and ground state.", "Spin–orbit coupling takes the ground state's density of states at the Fermi level from 0.58 to 0.42 per eV per atom. So large a change may come from a sharp peak, and is then unreliable."]}, "run_times": {"this_property": ["Our DFT code, r²SCAN+rVV10 single point with Bader charges (4 atoms, 2,048 k-points): 16 s on 4 vCPUs (AMD EPYC)."]}}